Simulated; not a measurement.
{"formula": "Mg3In2S6", "space_group": "R3", "property": "effective masses", "method": {"name": "r²SCAN+rVV10 without spin–orbit coupling or phonons, as the bare bands' conductivity masses, averaged over each edge's carriers at 300 K", "program": "The DFT code and BoltzTraP2 26.3.1", "known_error": "In our tests against HSE06 with spin–orbit coupling, r²SCAN's mean masses were 8% off for the electrons of 12 semiconductors and 13% off for the holes of nine, which were mostly too light."}, "notes": ["A carrier's mass is the harmonic mean over directions.", "The distance to the next band is the least at one k-point, among the states within 0.1 eV of the edge.", "The remaining notes are on the crystal's structure and ground state.", "The gap in r²SCAN+rVV10 is typically 20 to 30% too narrow, by our tests."], "structure": {"cell": {"a": 6.942, "c": 19.256}, "sites": [["Mg", "9b", 0.0017, 0.321, 0], ["In", "3a", 0, 0, 0.1631], ["In", "3a", 0, 0, 0.5002], ["S", "3a", 0, 0, 0.294], ["S", "3a", 0, 0, 0.6294], ["S", "3a", 0, 0, 0.9594], ["S", "9b", 0.0149, 0.3456, 0.4613]], "relaxed_in": "r²SCAN+rVV10", "starting_structure": "a calculated one, made by putting other elements into a structure from the Materials Project or the Crystallography Open Database and relaxing it with the learned potential PET-OMat"}, "values": {"electron_mass_mₑ": 0.29, "electron_masses_by_direction_mₑ": {"in the ab plane": 0.28, "along c": 0.33}, "electron_density_of_states_mass_mₑ": 0.29, "effective_density_of_conduction_states_at_300_K_per_cm3": 3.8e+18, "conduction_bottom_at": "Γ", "distance_to_the_next_conduction_band_eV": 1.77, "hole_mass_mₑ": 1.8, "hole_masses_by_direction_mₑ": {"in the ab plane": 5.9, "along c": 0.75}, "hole_density_of_states_mass_mₑ": 2.8, "effective_density_of_valence_states_at_300_K_per_cm3": 1.2e+20, "valence_top_at": "Γ", "distance_to_the_next_valence_band_eV": 0.4}, "ground_state": {"method": "r²SCAN+rVV10", "program": "dft", "energy_above_hull_meV_per_atom": 78, "magnetic_order": "none"}, "run_times": {"this_property": ["r²SCAN+rVV10 single point with band energies, 5 runs (11 atoms, 50 k-points): from 9 s (bands at 40 k-points) to 17 s (bands at 159 k-points) on 16 vCPUs (AMD EPYC), summing to 71 s.", "r²SCAN+rVV10 single point with band energies (11 atoms, 50 k-points, bands at 38 k-points): 18 s on 4 vCPUs (AMD EPYC).", "BoltzTraP2, band interpolation and Boltzmann transport (11 atoms, 2 bands, 370 irreducible k-points): 13 s on 4 vCPUs (AMD EPYC).", "Together these used 21 vCPU-minutes."]}}